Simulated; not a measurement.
{"formula": "Zr5Ni2Rh", "space_group": "I4/mcm", "property": "optical response and colour of a metal", "method": {"name": "r²SCAN", "program": "dft", "known_error": "In our tests on 21 metals, its reflectance near 633 nm missed the measured one by 4 percentage points in the median, but by 19 to 28 in copper, TiN and AuAl₂, and in an earlier test by 38 in VN."}, "notes": ["The spectrum is that of independent particles, without local fields or spin–orbit coupling. The free electrons' damping isn't calculated, but taken as 0.1 eV. The transitions between bands are smeared by 0.1 eV, and their lifetimes, which would smooth peaks and dips, are left out.", "A reflectance is a flat surface's at normal incidence, and the colour is that of its mirror reflection in daylight. They and ε are means over polarisations. The film is free-standing and has that mean ε, and the sunlight is AM1.5G. The sphere is far smaller than the wavelength, and a value for a range is a mean over photon energy.", "The lowest plasmon is taken as the first energy at which ε₁ rises through zero with an ε₂ under 2, or under 5 if that zero is sharp. The strongest peak of energy loss can lie far higher. Over 8 eV ε₁ often grazes zero, so the plasmon can be many eV wide, and another zero could have counted. Its energy hasn't been tested against measurement."], "values": {"unscreened_plasma_energy_of_free_electrons_eV": 2.02, "least_unscreened_plasma_energy_over_polarisations_eV": 1.83, "polarisation_of_plasmon_and_onset": "across c", "lowest_plasmon_eV": 16.41, "interband_onset_eV": null, "reflectance_percent": {"450 nm": 53, "550 nm": 55, "633 nm": 58, "650 nm": 59}, "permittivity_at_633_nm": {"ε1": -3.1, "ε2": 22}, "interband_ε2": {"0.5 eV": 101, "0.75 eV": 80, "1 eV": 54, "1.25 eV": 44, "1.5 eV": 30, "2 eV": 22, "3 eV": 16, "5 eV": 9.0}, "plasmonic_quality_−ε1/ε2_at_633_nm": 0.14, "colour_CIELAB": {"L*": 79, "a*": 2, "b*": 2, "C*": 3}, "sunlight_absorbed_by_an_opaque_piece_percent": 38, "daylight_through_a_10_nm_film_percent": 22, "width_of_hyperbolic_range_eV": 0.0, "absorption_of_a_small_sphere_in_water_um2_per_um3": {"400 to 700 nm": 14, "700 to 1350 nm": 4.1}, "mean_interband_ε2_from_800_to_2500_nm": 59}, "structure": {"cell": {"a": 6.536, "c": 13.929}, "sites": [["Zr", "4c", 0, 0, 0], ["Zr", "16l", 0.1691, 0.6691, 0.15], ["Ni", "8h", 0.3716, 0.8716, 0], ["Rh", "4a", 0, 0, 0.25]], "relaxed_in": "r²SCAN", "starting_structure": "a calculated one from the Alexandria database"}, "ground_state": {"method": "r²SCAN", "program": "dft", "energy_above_hull_meV_per_atom": 44, "magnetic_order": "none"}, "notes_on_the_results": {"notes": ["The free electrons' plasma energy is 2.02 eV (2.1 across c and 1.8 along c). The plasmon is given for light polarised across c, where the crystal conducts best. That polarisation's ε₁ first rises through zero at 0.32 eV, but with an ε₂ of 167 that is too damped to count as a plasmon. The lowest zero that is sharp, or has little loss, is the plasmon at 16.41 eV.", "For light polarised across c, the ε₂ of the transitions between bands is already over 1 at 0.3 eV, the lowest energy that is looked at, so no onset is given. A clear window, in which it stays under 1 just above the plasmon, is looked for only where the plasmon lies under 5 eV.", "At 633 nm, depending on the polarisation, it reflects 59% across c and 56% along c, a contrast of 3 points.", "The absorption of a small sphere of it in water has no strong, clear peak between 0.5 and 5 eV, but rises to 58 μm² per μm³ by 5 eV. The sphere's plasmon needs ε₁ near −3.5 and a small ε₂.", "From 2.14 eV to 3.62 eV, ε₁ is negative for one polarisation and positive for another, and that is the widest of several such stretches. But to count as hyperbolic it has to be larger in size than ε₂ in both, and no such range is 0.05 eV wide. Within that stretch it comes nearest at 2.40 eV, where ε is −4.3 + 20i across c and 3.1 + 14i along c."]}, "run_times": {"this_property": ["r²SCAN single point with independent-particle optics (16 atoms, 200 k-points, 100-point k-mesh for the optics, 281 bands, k·p interpolation between the k-points): 95 s on 4 vCPUs (AMD EPYC)."]}}